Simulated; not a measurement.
{"formula": "Ni3CuZn4", "space_group": "I4/mmm", "property": "Bader charges", "method": {"name": "r²SCAN, with Bader's analysis of the density", "program": "our DFT code", "known_error": "In our tests on over 100 crystals, our DFT code's and VASP's mean charges of an element differed by 0.01 e in the median, and by about 0.3 e at most, in perchlorates, where our DFT code's match a calculation with all the electrons."}, "notes": ["A Bader charge is not an oxidation state: in a salt it's usually smaller, and in an alloy it also counts how the atoms share the space.", "Our own script averages the atoms' charges, and gives any maximum of the density on a bond between two like atoms of a non-metal or metalloid to those atoms.", "Electrons between the atoms, as in an electride, count as an atom's unless the density has a maximum there."], "caution": "The crystal's structure or ground state is in some doubt; see the notes after the results.", "structure": {"cell": {"a": 3.741, "c": 13.46}, "sites": [["Ni", "2a", 0, 0, 0], ["Ni", "4e", 0, 0, 0.2487], ["Cu", "2b", 0, 0, 0.5], ["Zn", "8g", 0, 0.5, 0.1275]], "relaxed_in": "r²SCAN", "starting_structure": "a calculated one from the Alexandria database"}, "values": {"mean_charges_e": {"Ni": -0.24, "Cu": -0.12, "Zn": 0.21}, "mean_basin_volumes_Å3": {"Ni": 12.2, "Cu": 12.1, "Zn": 11.4}}, "ground_state": {"method": "r²SCAN", "program": "our DFT code", "energy_above_hull_meV_per_atom": 3, "magnetic_order": "none"}, "notes_on_the_results": {"notes": ["The remaining notes are on the crystal's structure and ground state.", "The crystal's relaxation moved far from the starting structure."]}, "run_times": {"this_property": ["Our DFT code, r²SCAN single point with Bader charges (8 atoms, 1,125 k-points): 26 s on 4 vCPUs (AMD EPYC)."]}}